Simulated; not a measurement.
{"formula": "La2PdSe3", "space_group": "Pnma", "property": "effective masses", "method": {"name": "r²SCAN+rVV10 without spin–orbit coupling or phonons, as the bare bands' conductivity masses, averaged over each edge's carriers at 300 K", "program": "The DFT code and BoltzTraP2 26.3.1", "known_error": "In our tests against HSE06 with spin–orbit coupling, r²SCAN's mean masses were 8% off for the electrons of 12 semiconductors and 13% off for the holes of nine, which were mostly too light."}, "notes": ["A carrier's mass is the harmonic mean over directions.", "The distance to the next band is the least at one k-point, among the states within 0.1 eV of the edge.", "Coordinates of k are in the reciprocal axes of the conventional cell."], "caution": "The crystal's structure or ground state is in some doubt; see the notes after the results.", "structure": {"cell": {"a": 8.524, "b": 4.219, "c": 16.533}, "sites": [["La", "4c", 0.0866, 0.25, 0.2176], ["La", "4c", 0.2684, 0.25, 0.9716], ["Pd", "4c", 0.123, 0.25, 0.633], ["Se", "4c", 0.0275, 0.25, 0.3994], ["Se", "4c", 0.1883, 0.25, 0.7852], ["Se", "4c", 0.3974, 0.25, 0.5732]], "relaxed_in": "r²SCAN+rVV10", "starting_structure": "a calculated one from the Alexandria database"}, "values": {"electron_mass_mₑ": 1.1, "electron_masses_by_direction_mₑ": {"along b": 0.67, "along a": 1.4, "along c": 2.1}, "electron_density_of_states_mass_mₑ": 1.7, "effective_density_of_conduction_states_at_300_K_per_cm3": 5.4e+19, "conduction_bottom_at": "near k = (0.13, 0, 0)", "distance_to_the_next_conduction_band_eV": 0.0, "hole_mass_mₑ": 1.5, "hole_masses_by_direction_mₑ": {"along b": 0.81, "along a": 2.1, "along c": 3.0}, "hole_density_of_states_mass_mₑ": 3.4, "effective_density_of_valence_states_at_300_K_per_cm3": 1.6e+20, "valence_top_at": "near k = (0.4, 0, 0)", "distance_to_the_next_valence_band_eV": 0.0}, "ground_state": {"method": "r²SCAN+rVV10", "program": "dft", "energy_above_hull_meV_per_atom": 46, "magnetic_order": "none"}, "notes_on_the_results": {"notes": ["The remaining notes are on the crystal's structure and ground state.", "In r²SCAN+rVV10, a gap as narrow as this crystal's is often half the real one, or less."]}, "run_times": {"this_property": ["r²SCAN+rVV10 single point with band energies, 7 runs (24 atoms, 36 k-points): from 11 s (bands at 2 k-points) to 1.8 min (bands at 320 k-points) on 16 vCPUs (AMD EPYC), summing to 6.5 min.", "BoltzTraP2, band interpolation and Boltzmann transport (24 atoms, 9 bands, 608 irreducible k-points): 9 s on 4 vCPUs (Intel Xeon).", "Together these used 1.8 vCPU-hours."]}}